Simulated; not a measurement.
{"formula": "CsCdRhBr6", "space_group": "P312", "property": "Bader charges", "method": {"name": "r²SCAN+rVV10, with Bader's analysis of the density", "program": "our DFT code", "known_error": "In our tests on over 100 crystals, our DFT code's and VASP's mean charges of an element differed by 0.01 e in the median, and by about 0.3 e at most, in perchlorates, where our DFT code's match a calculation with all the electrons."}, "notes": ["A Bader charge is not an oxidation state: in a salt it's usually smaller, and in an alloy it also counts how the atoms share the space.", "Our own script averages the atoms' charges, and gives any maximum of the density on a bond between two like atoms of a non-metal or metalloid to those atoms.", "The remaining notes are on the crystal's structure and ground state.", "In our tests on compounds of Rh, Ir, Pd, Pt or Au with oxygen or a halogen, the gap in r²SCAN+rVV10 was typically 30 to 50% narrower than HSE06's, which may itself be too wide."], "structure": {"cell": {"a": 6.788, "c": 8.079}, "sites": [["Cs", "1a", 0, 0, 0], ["Cd", "1d", "1/3", "2/3", 0.5], ["Rh", "1f", "2/3", "1/3", 0.5], ["Br", "6l", 0.3749, 0.0304, 0.6811]], "relaxed_in": "r²SCAN+rVV10", "starting_structure": "a calculated one from the Alexandria database"}, "values": {"mean_charges_e": {"Cs": 0.87, "Cd": 1.07, "Rh": 0.76, "Br": -0.45}, "mean_basin_volumes_Å3": {"Cs": 39.4, "Cd": 17.1, "Rh": 14.6, "Br": 35.9}}, "ground_state": {"method": "r²SCAN+rVV10", "program": "our DFT code", "energy_above_hull_meV_per_atom": 64, "magnetic_order": "none"}, "notes_on_the_results": {"notes": ["The basins leave out 11% of the cell, where the density is under 0.001 electrons per bohr³."]}, "run_times": {"this_property": ["Our DFT code, r²SCAN+rVV10 single point with Bader charges (9 atoms, 150 k-points): 43 s on 4 vCPUs (Intel Xeon)."]}}